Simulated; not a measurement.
{"formula": "MnRu2", "space_group": "C2/m", "property": "magnetic moments under pressure", "method": {"name": "r²SCAN, from cells of slightly less and more volume with the shape and atoms relaxed, at 0 K", "program": "dft", "known_error": "In our tests of r²SCAN on three strongly magnetic metals, the net moment's fall with pressure was within 12% of the measured one in two of them, but three times too small in YFe₂, and in 29 crystals whose d ln m/d ln V was 1 or more, another meta-GGA found no magnetic order in half, and typically differed by a factor of two in the rest."}, "notes": ["r²SCAN can give V, Cr or Mn moments that are too large, or that the real metal lacks, and may then make it far too soft. In one test, on ten metals in which a third or more of the atoms were of those elements and had at least 1 μB, three bulk moduli were 24 to 43% below the measured ones, and the rest within 18%.", "The remaining notes are on the crystal's structure and ground state.", "r²SCAN can give a metal moments that are too large, or that the real one lacks, and can choose the wrong order.", "r²SCAN's large moments on Mn made several metals' volumes over 5% too large in our tests."], "caution": "The crystal's structure or ground state is in some doubt; see the notes after the results.", "values": {"log_moment_slope_with_log_volume": 1.26, "hydrostatic_bulk_modulus_GPa": 207}, "structure": {"cell": {"a": 9.666, "b": 2.722, "c": 6.357, "beta": 104.77}, "sites": [["Mn", "4i", 0.0254, 0, 0.3042], ["Ru", "4i", 0.3012, 0, 0.3601], ["Ru", "4i", 0.3593, 0, 0.9707]], "relaxed_in": "r²SCAN", "starting_structure": "a calculated one from the Alexandria database"}, "ground_state": {"method": "r²SCAN", "program": "dft", "energy_above_hull_meV_per_atom": 26, "magnetic_order": "antiferromagnetic"}, "notes_on_the_results": {"notes": ["With 2% less and more volume (steps of 0.02 in ln V), and the shape and atoms relaxed, in the same magnetic order, the pressure changes by +4.35 and −3.95 GPa, which is a bulk modulus of 207 GPa. Each 1% of volume changes a by 0.32%, b by 0.32% and c by 0.35%, and the angles too.", "The integral of the spin density's size, which is 1.41 μB per atom, changes by −2.63% when squeezed and by +2.42% when stretched, so d ln m/d ln V is 1.26.", "The remaining notes are on the crystal's structure and ground state.", "In its magnetic order, a distortion strains the crystal by up to 0.3% and shifts atoms by up to 0.02 Å, which is averaged out in the structure that is given."]}, "run_times": {"this_property": ["r²SCAN relaxation in a fixed cell, 11 runs (12 atoms, 540 k-points, spin-polarised): from 30 s (3 steps) to 2.5 min (4 steps) on 16 vCPUs, summing to 17 min."]}}